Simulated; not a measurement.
{"formula": "LaPtSbO6", "space_group": "P312", "property": "lattice thermal conductivity", "of": {"temperature_K": 600}, "method": {"name": "the phonons' Boltzmann equation with three-phonon, four-phonon and isotope scattering, and wave-like tunnelling between branches, on forces from r²SCAN", "program": "The DFT code, phono3py 4.13 and FourPhonon 1.3, with our own scripts for the force constants", "known_error": "In our test of r²SCAN near 300 K on 44 crystals that are bonded in three dimensions, it lay typically 13% above single crystals' measured values and 50% above polycrystals', and one in ten was off by a factor of 2."}, "notes": ["The crystal is taken as perfectly ordered, and any mixing of its elements on one kind of site, as in a solid solution, would usually lower the conductivity, and greatly if their masses differ widely.", "The conductivity is a mean over directions, for the perfect lattice as it is at 0 K, whether or not that survives to this temperature.", "The force constants were fitted to the forces in 158 randomly displaced supercells, with Born charges found by perturbation theory with r²SCAN.", "The strongest bonds set the cubic forces' share, which says little of a loosely held atom.", "The carriers' medians are weighted by the heat that each mode carries, and that of the free path needn't be the product of the other two. These medians follow whichever modes still carry the heat, so more scattering can raise them.", "Branches are counted from the lowest at each wavevector.", "The phonons' mesh has 1,331 wavevectors, and a listed mode's share of the heat is that of all its equivalent wavevectors together. The modes nearest Γ also stand for the longer waves that the mesh misses, so their shares, and those of the lowest frequencies, depend on the mesh.", "Tunnelling between branches is in the conductivity, and is left out of the shares of the heat and of the medians.", "Wavevectors q are in the reciprocal axes of the conventional cell.", "The values leave out spin–orbit coupling.", "The remaining notes are on the crystal's structure and ground state.", "In our tests on compounds of Rh, Ir, Pd, Pt or Au with oxygen or a halogen, the gap in r²SCAN was typically 30 to 50% narrower than HSE06's, which may itself be too wide."], "structure": {"cell": {"a": 5.274, "c": 5.214}, "sites": [["La", "1a", 0, 0, 0], ["Pt", "1d", "1/3", "2/3", 0.5], ["Sb", "1f", "2/3", "1/3", 0.5], ["O", "6l", 0.3657, 0.0026, 0.2899]], "relaxed_in": "r²SCAN", "starting_structure": "a calculated one, made by putting other elements into a structure from the Materials Project or the Crystallography Open Database and relaxing it with the learned potential PET-OMat"}, "values": {"conductivity_W_per_m_K": 4.3, "conductivity_by_axis_W_per_m_K": {"a": 4.9, "b": 4.9, "c": 3.0}, "isotopically_pure_conductivity_W_per_m_K": 4.3, "conductivity_in_100_nm_grains_W_per_m_K": 3.4, "conductivity_by_axis_within_one_100_nm_grain_W_per_m_K": {"a": 3.8, "b": 3.8, "c": 2.4}, "frequency_below_which_heat_is_carried_in_100_nm_grains_cm-1": {"50%": 75, "90%": 208}, "percent_of_heat_by_the_lowest_three_branches_in_100_nm_grains": 72, "lattice_thermal_diffusivity_mm2_per_s": 1.6, "isochoric_heat_capacity_MJ_per_m3_K": 2.74, "heat_carriers": {"median_free_path_nm": 16, "median_speed_km_per_s": 2.6, "median_lifetime_ps": 6.5, "percent_of_heat_capacity_that_carries_half_the_heat": 1.7}, "frequency_below_which_heat_is_carried_cm-1": {"50%": 66, "90%": 172}, "percent_of_heat_by_frequency_cm-1": {"0 to 50": 32, "50 to 100": 45, "100 to 150": 9, "150 to 200": 6, "200 to 250": 3, "250 to 300": 2, "over 300": 4}, "percent_of_heat_by_branch": {"1": 22, "2": 26, "3": 30, "4": 3, "5": 2, "6": 4, "7 to 27": 14}, "modes_that_carry_the_most_heat": [{"branch": 3, "at": "q = (1/11, 0, 0)", "equivalent_wavevectors": 6, "frequency_cm-1": 39, "speed_km_per_s": 5.8, "lifetime_ps": 34, "percent_of_heat": 7.8}, {"branch": 3, "at": "q = (1/11, 0, 1/11)", "equivalent_wavevectors": 12, "frequency_cm-1": 48, "speed_km_per_s": 5.3, "lifetime_ps": 9.5, "percent_of_heat": 3.0}, {"branch": 2, "at": "q = (1/11, 0, 1/11)", "equivalent_wavevectors": 12, "frequency_cm-1": 24, "speed_km_per_s": 2.8, "lifetime_ps": 29, "percent_of_heat": 2.6}, {"branch": 1, "at": "q = (1/11, 0, 1/11)", "equivalent_wavevectors": 12, "frequency_cm-1": 22, "speed_km_per_s": 2.9, "lifetime_ps": 27, "percent_of_heat": 2.6}, {"branch": 3, "at": "q = (1/11, 1/11, 0)", "equivalent_wavevectors": 6, "frequency_cm-1": 66, "speed_km_per_s": 5.6, "lifetime_ps": 12, "percent_of_heat": 1.9}, {"branch": 3, "at": "q = (0, 0, 1/11)", "equivalent_wavevectors": 2, "frequency_cm-1": 28, "speed_km_per_s": 4.7, "lifetime_ps": 40, "percent_of_heat": 1.8}, {"branch": 3, "at": "q = (2/11, 0, 1/11)", "equivalent_wavevectors": 12, "frequency_cm-1": 79, "speed_km_per_s": 4.9, "lifetime_ps": 8.6, "percent_of_heat": 1.8}, {"branch": 3, "at": "q = (2/11, 0, 0)", "equivalent_wavevectors": 6, "frequency_cm-1": 76, "speed_km_per_s": 5.4, "lifetime_ps": 12, "percent_of_heat": 1.5}], "heat_capacity_weighted_anharmonic_linewidth_percent_of_frequency": 1.9, "cubic_forces_at_classical_thermal_displacements_percent_of_harmonic": 19, "four_phonon_percent_of_heat_carrying_phonons_scattering": 7, "tunnelling_percent_of_conductivity": 6}, "ground_state": {"method": "r²SCAN", "program": "dft", "energy_above_hull_meV_per_atom": 0, "magnetic_order": "none"}, "notes_on_the_results": {"notes": ["The conductivity would be 7% higher without four-phonon scattering, and 1% higher in the relaxation-time approximation.", "Our own correction for the longest sound waves, which phono3py's mesh samples poorly, gives 9% of the conductivity.", "The grains' walls are taken to scatter every phonon. The conductivity in grains includes 0.25 W/(m K) of tunnelling, which was calculated again with the walls' scattering added to the modes' widths. The values by axis within one grain include tunnelling.", "Tunnelling isn't calculated again for the mean values without four-phonon scattering and with one isotope of each element, but is held at 0.25 W/(m K).", "By the fitted force constants, the lowest optical mode at Γ is 119 cm⁻¹, moving the atoms mostly perpendicular to c, with 74% of its kinetic energy on La and 14% on Pt; and the lowest mode of the waves that double the cell, at L, is 43 cm⁻¹, moving the atoms mostly perpendicular to c, with 44% of its kinetic energy on La, 22% on Pt, 19% on Sb and 15% on O. A mode can be low because its atoms are heavy, so these shares needn't show which atom is held most loosely.", "A separate calculation of its harmonic spectrum, by frozen waves, found no imaginary mode at its own wavevectors."]}, "run_times": {"this_property": ["Drawing of randomly displaced supercells: 1 s on 4 vCPUs (Intel Xeon).", "r²SCAN single point, 160 runs: from 11 s (27 atoms, 12 k-points) to 40 s (45 atoms, 2×2×2 k-mesh) on 4 vCPUs (AMD EPYC), summing to 54 min.", "r²SCAN single point, 2 runs (45 atoms, 12 k-points): 13 to 14 s each on 16 vCPUs (AMD EPYC).", "r²SCAN DFPT permittivity and Born charges with their ground state (9 atoms, 5×5×5 k-mesh, further k-points of its own for the field's response): 8 s on 16 vCPUs (AMD EPYC).", "phono3py and FourPhonon, phonon Boltzmann transport with three-phonon scattering and randomly sampled four-phonon processes, after a fit of force constants to given forces (9 atoms, 1,331 three-phonon q-points): 4.5 min on 16 vCPUs (Intel Xeon).", "Together these used 4.9 vCPU-hours."]}}